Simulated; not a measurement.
{"formula": "CrNb2Te6", "space_group": "C2/m", "property": "one free layer's structure and bands, and the energy to peel it off the crystal", "method": {"name": "r²SCAN+rVV10", "program": "dft", "known_error": "Layers with moments or a Hubbard U are all but untested against measurement, and in our tests of r²SCAN+rVV10 on others its exfoliation energies lay within the wide scatter of measurements for three crystals and 35% under the one measurement for a fourth, and of gapless layers only graphene has been compared, whose work function it put 0.3 eV too low."}, "notes": ["Energies are for each Å² that the layer has in the crystal.", "The layer's values leave out spin–orbit coupling.", "The free layer keeps the order of spins that it has within the crystal, though the crystal as a whole is antiferromagnetic, and no other was tried.", "r²SCAN can give a metal moments that the real one lacks, so the layer's may be false, and so may the bands that it has with them.", "The shortest contact between the crystal's layers is Te–Te.", "The layer was relaxed with about 14 Å of vacuum between its images, keeping its symmetry, and wasn't tested for distortions or unstable vibrations. Its cell is converged to about 0.3% by its stress, with any steps made between relaxations in fixed cells.", "The space group and the ground state are the bulk crystal's, as are the sizes of the errors in the later notes, though their warnings about the method hold for the layer too.", "The remaining notes are on the crystal's structure and ground state.", "r²SCAN+rVV10 can give a metal moments that are too large, or that the real one lacks, and can choose the wrong order."], "caution": "The crystal's structure or ground state is in some doubt; see the notes after the results.", "values": {"exfoliation_energy_meV_per_Å2": 25.3, "exfoliation_energy_meV_per_atom": 105, "layer_band_gap_eV": 0.0, "layer_states_at_fermi_level_per_eV_per_atom": 0.4, "layer_work_function_eV": 5.09, "layer_magnetic_order": "ferromagnetic", "layer_net_moment_μB_per_formula_unit": 4.53, "layer_thickness_between_outermost_nuclei_Å": 3.79, "layer_strain_when_freed_percent": {"least": -2.0, "greatest": -1.3}, "layer_spacing_in_the_crystal_Å": 6.48, "shortest_contact_between_layers_Å": 3.7}, "structure": {"free_layer": {"layer_group_in_its_standard_setting": "c2/m11", "cell": {"a": 3.696, "b": 9.96, "gamma": 100.69}, "columns": ["element", "x", "y", "height_Å", "moment_within_its_sphere_μB"], "atoms": [["Cr", 0.0, 0.0, 0.0, 3.04], ["Nb", 0.6739, 0.3478, -0.035, 0.66], ["Nb", 0.3261, 0.6522, 0.035, 0.66], ["Te", 0.2228, 0.4455, -1.896, -0.04], ["Te", 0.8909, 0.7819, -1.686, -0.08], ["Te", 0.5551, 0.1102, -1.665, -0.09], ["Te", 0.4449, 0.8898, 1.665, -0.09], ["Te", 0.1091, 0.2182, 1.686, -0.08], ["Te", 0.7772, 0.5545, 1.896, -0.04]], "relaxed_in": "r²SCAN+rVV10"}, "bulk_crystal": {"cell": {"a": 14.587, "b": 3.747, "c": 9.273, "beta": 106.91}, "sites": [["Cr", "2a", 0, 0, 0], ["Nb", "4i", 0.3196, 0, 0.6459], ["Te", "4i", 0.0295, 0, 0.3042], ["Te", "4i", 0.3203, 0, 0.3464], ["Te", "4i", 0.3608, 0, 0.9657]], "relaxed_in": "r²SCAN+rVV10", "starting_structure": "a calculated one from the Alexandria database"}}, "ground_state": {"method": "r²SCAN+rVV10", "program": "dft", "energy_above_hull_meV_per_atom": 37, "magnetic_order": "antiferromagnetic", "kind_of_order_is_decided_in_this_method": false}, "notes_on_the_results": {"notes": ["The remaining notes are on the crystal's structure and ground state.", "The magnetic order is undecided, since the lowest states are too close to rank with confidence."]}, "run_times": {"this_property": ["r²SCAN+rVV10 single point, 11 runs (spin-polarised): from 24 s (9 atoms, 90 k-points, cell with vacuum) to 5.2 min (18 atoms, 540 k-points) on 16 vCPUs (AMD EPYC), summing to 43 min.", "r²SCAN+rVV10 relaxation in a fixed cell, 5 runs (9 atoms, 90 k-points, spin-polarised, cell with vacuum): from 21 s to 56 s (both of those: 4 steps) on 16 vCPUs, summing to 3.4 min.", "r²SCAN+rVV10 single point with band energies (9 atoms, 90 k-points, bands at 96 k-points, spin-polarised, cell with vacuum): 37 s on 16 vCPUs (AMD EPYC).", "Together these used 13 vCPU-hours."]}}